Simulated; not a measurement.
{"formula": "MgB7", "space_group": "Imma", "property": "Seebeck coefficient against doping and temperature", "of": {"carriers": "electrons"}, "method": {"name": "Boltzmann equation at a constant relaxation time, on HSE06's bands with spin–orbit coupling, as our own script fitted them to its levels and r²SCAN's", "program": "The DFT code and BoltzTraP2 26.3.1", "known_error": "In our only tests with gaps over 1 eV in r²SCAN, on three oxides and TiCoSb, whose gaps reach 2.2 eV, it fell short of all 14 measured coefficients, typically by a third."}, "notes": ["BoltzTraP2 interpolated the bands from 443 k-points that symmetry leaves distinct, and misses further points near the edges by about 1 meV.", "Each mass is that of one parabolic band with as many electrons and the same conductivity or Seebeck coefficient.", "The values without an axis are for grains of all orientations side by side.", "While one sign of carrier conducts, the coefficient depends on how the relaxation time changes with energy, and not on its length. The second set of values has scattering in proportion to the density of states, which in doped crystals missed measurements by more, nearly always falling short, and sometimes had the wrong sign.", "The highest power factor is sought among the dopings of 10¹⁷ to 10²¹ per cm³ that give the coefficient the carriers' own sign, and leave the Fermi level within 0.5 eV of the gap.", "Doping only moves the Fermi level in the static crystal's bands, which is crude at 10²¹ per cm³. Phonon drag and polarons are left out, and whether the crystal can be so doped or so heated isn't calculated.", "The remaining notes are on the crystal's structure and ground state.", "The gap in r²SCAN is typically 20 to 30% too narrow, by our tests."], "values": {"net_doping_per_cm3": [1e+18, 1e+19, 1e+20, 1e+21], "seebeck_coefficient_microvolt_per_K": {"300 K": [-592, -394, -196, -40], "600 K": [-653, -455, -257, -75], "900 K": [-688, -490, -292, -100]}, "seebeck_coefficient_with_scattering_by_density_of_states_microvolt_per_K": {"300 K": [-575, -378, -186, -35], "600 K": [-642, -444, -246, -65], "900 K": [-676, -478, -280, -86]}, "seebeck_coefficient_by_axis_microvolt_per_K": {"a": {"300 K": [-596, -398, -200, -40], "600 K": [-655, -456, -258, -72], "900 K": [-688, -490, -291, -97]}, "b": {"300 K": [-591, -392, -195, -39], "600 K": [-652, -453, -256, -73], "900 K": [-686, -488, -290, -98]}, "c": {"300 K": [-588, -390, -194, -46], "600 K": [-656, -458, -261, -86], "900 K": [-697, -499, -302, -116]}}, "conductivity_over_relaxation_time_1e18_per_ohm_m_s": {"300 K": [0.047, 0.47, 4.7, 42], "600 K": [0.045, 0.45, 4.5, 41], "900 K": [0.043, 0.43, 4.3, 39]}, "conductivity_over_relaxation_time_by_axis_1e18_per_ohm_m_s": {"a": {"300 K": [0.036, 0.36, 3.7, 33], "600 K": [0.035, 0.35, 3.5, 32], "900 K": [0.034, 0.34, 3.4, 31]}, "b": {"300 K": [0.085, 0.85, 8.4, 73], "600 K": [0.08, 0.8, 7.9, 71], "900 K": [0.076, 0.76, 7.5, 68]}, "c": {"300 K": [0.021, 0.21, 2.1, 19], "600 K": [0.02, 0.2, 2.0, 19], "900 K": [0.019, 0.19, 1.9, 19]}}, "fermi_level_above_the_conduction_band_bottom_eV": {"300 K": [-0.12, -0.06, 0.01, 0.19], "600 K": [-0.28, -0.16, -0.03, 0.18], "900 K": [-0.46, -0.28, -0.09, 0.17]}, "conductivity_mass_in_electron_masses": {"300 K": [0.6, 0.6, 0.6, 0.68], "600 K": [0.62, 0.63, 0.63, 0.69], "900 K": [0.66, 0.66, 0.66, 0.72]}, "seebeck_mass_in_electron_masses": {"300 K": [2.1, 2.1, 2.0, 1.3], "600 K": [1.7, 1.7, 1.7, 1.3], "900 K": [1.5, 1.5, 1.5, 1.2]}, "highest_power_factor_over_relaxation_time_1e10_W_per_m_K2_s": {"300 K": 18, "600 K": 36, "900 K": 50}, "doping_at_that_power_factor_per_cm3": {"300 K": 1e+20, "600 K": 3e+20, "900 K": 4e+20}, "seebeck_coefficient_at_that_power_factor_microvolt_per_K": {"300 K": -167, "600 K": -170, "900 K": -175}, "gap_of_these_bands_eV": 2.16}, "structure": {"cell": {"a": 5.957, "b": 10.436, "c": 8.1}, "sites": [["Mg", "4c", 0.25, 0.25, 0.25], ["Mg", "4e", 0, 0.25, 0.6348], ["B", "8h", 0, 0.0825, 0.1761], ["B", "8h", 0, 0.1411, 0.3843], ["B", "8h", 0, 0.1662, 0.9755], ["B", "16j", 0.1557, 0.0637, 0.8368], ["B", "16j", 0.2468, 0.078, 0.0447]], "relaxed_in": "r²SCAN", "starting_structure": "a measured one from the Crystallography Open Database"}, "ground_state": {"method": "r²SCAN", "program": "dft", "energy_above_hull_meV_per_atom": 0, "magnetic_order": "none"}, "notes_on_the_results": {"notes": ["The bands are r²SCAN's, corrected by a fit to HSE06's own levels at 38 k-points. Near the edges the fit misses a point that is left out of it by about 7 meV, on average.", "The bands have a gap of 2.16 eV, against a gap of 1.69 eV in r²SCAN with spin–orbit coupling.", "Within 0.3 eV of their bottom, the conduction bands have minima at the zone-boundary point k = (0.5, 0, 0.5) (2 valleys). Here k is in the reciprocal axes of the conventional cell. Near the conduction band's bottom the fit misses one of HSE06's own levels by 26 meV, so a valley there may be only the fit's, and the electrons' masses and coefficients may be well off. Valleys with a barrier of under 15 meV between them count as one."]}, "run_times": {"this_property": ["r²SCAN+SOC single point with band energies, 8 runs (32 atoms, 45 k-points): from 48 s (bands at 7 k-points) to 4.6 min (bands at 96 k-points) on 16 vCPUs, summing to 14 min.", "Gaussian-process model of a hybrid's correction to the bands, 3 runs: 2 to 3 s each on 4 vCPUs (Intel Xeon), summing to 7 s.", "HSE06+SOC single point with band energies, 3 runs (32 atoms, 3×3×3 k-mesh, light settings): from 6.2 min to 16 min (both of those: bands at 9 k-points) on 16 vCPUs, summing to 36 min.", "BoltzTraP2, band interpolation and Boltzmann transport (32 atoms, 10 bands, 443 irreducible k-points): 5 s on 4 vCPUs (Intel Xeon).", "BoltzTraP2, band interpolation and search for valleys (32 atoms, 10 bands, 443 irreducible k-points): 3 s on 4 vCPUs (Intel Xeon).", "Together these used 13 vCPU-hours."]}}